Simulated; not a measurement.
{"formula": "La2RhZn3Ge4", "space_group": "P-4m2", "property": "electric field gradients and quadrupole couplings", "method": {"name": "r²SCAN", "program": "dft", "known_error": "In our tests on 74 crystals, 83 quadrupole couplings of various elements lay typically 10% from the measured ones, and within 25% four times in five, though small ones can be far off."}, "notes": ["The gradients are for atoms at rest. Vzz is the tensor's principal value of largest size. A coupling is the size of eQVzz/h, for the isotope's tabulated quadrupole moment Q (Stone, IAEA, INDC(NDS)-0833, 2021). A site's number counts its element's sites in the structure's order."], "caution": "Some of these results are doubtful; see the notes after them.", "structure": {"cell": {"a": 4.349, "c": 10.25}, "sites": [["La", "2g", 0, 0.5, 0.2462], ["Rh", "1a", 0, 0, 0], ["Zn", "1b", 0.5, 0.5, 0], ["Zn", "2g", 0, 0.5, 0.6328], ["Ge", "1c", 0.5, 0.5, 0.5], ["Ge", "1d", 0, 0, 0.5], ["Ge", "2g", 0, 0.5, 0.8746]], "relaxed_in": "r²SCAN", "starting_structure": "a calculated one from the Alexandria database"}, "values": {"sites": {"La": {"Vzz_1e21_V_per_m2": -2.15, "asymmetry": 0.11, "Vzz_axis": "at right angles to c", "isotope": "139La", "quadrupole_coupling_size_MHz": 10.7, "highest_NQR_line_MHz": 2.29}, "Rh": {"Vzz_1e21_V_per_m2": null}, "Zn1": {"Vzz_1e21_V_per_m2": -0.87, "asymmetry": 0.0, "isotope": "67Zn", "quadrupole_coupling_size_MHz": 2.55, "highest_NQR_line_MHz": 0.766}, "Zn2": {"Vzz_1e21_V_per_m2": -1.55, "asymmetry": 0.08, "isotope": "67Zn", "quadrupole_coupling_size_MHz": 4.57, "highest_NQR_line_MHz": 1.37}, "Ge1": {"Vzz_1e21_V_per_m2": -11.9, "asymmetry": 0.0, "isotope": "73Ge", "quadrupole_coupling_size_MHz": 56.2, "highest_NQR_line_MHz": 9.37}, "Ge2": {"Vzz_1e21_V_per_m2": -11.5, "asymmetry": 0.0, "isotope": "73Ge", "quadrupole_coupling_size_MHz": 54.3, "highest_NQR_line_MHz": 9.05}, "Ge3": {"Vzz_1e21_V_per_m2": -5.2, "asymmetry": 0.25, "isotope": "73Ge", "quadrupole_coupling_size_MHz": 24.6, "highest_NQR_line_MHz": 4.09}}}, "ground_state": {"method": "r²SCAN", "program": "dft", "energy_above_hull_meV_per_atom": 68, "magnetic_order": "none"}, "notes_on_the_results": {"notes": ["In 10²¹ V/m², Vzz comes out as −0.21 (asymmetry 0.00) at Rh. That isn't given as a value, since it changes much with the k-points.", "Among the atoms of La, Vzz lies along 2 different directions.", "At Zn1, Zn2, Ge1, Ge2 and Ge3, a coarser mesh of k-points may change the gradient by up to a quarter, or by 0.04 × 10²¹ V/m² where it is small."]}, "run_times": {"this_property": ["r²SCAN single point with electric field gradients (10 atoms, 2,000 k-points): 32 s on 16 vCPUs (AMD EPYC).", "r²SCAN single point with electric field gradients (10 atoms, 968 k-points): 55 s on 4 vCPUs (AMD EPYC).", "Together these used 12 vCPU-minutes."]}}